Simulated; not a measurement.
{"formula": "CdAlSbS", "space_group": "R3m", "property": "point defect", "of": {"defect": "Si on Al's site"}, "method": {"name": "r²SCAN+rVV10 supercell at one k-point, searched from several starting structures in PBEsol, corrected for its size, and set against HSE06's band edges", "program": "VASP 6.6.1, with our DFT code for the band edges and the permittivity, and pydefect 0.10.1 for the correction"}, "notes": ["Charges from +1 to −1 were calculated, in a supercell of 48 atoms whose images lie 11.2 Å apart. There, at one mean-value k-point, away from Γ, VASP relaxed eleven defect structures with PBEsol, and then, with r²SCAN+rVV10, the best at each charge that the defect held. A relaxation stops, often at its first step in the second functional, once it is predicted to gain under 4 meV more in the first or 8 meV in the second, and that gain is counted. One that runs out of steps may have up to 50 meV left. The size correction (after Kumagai and Oba) uses a static permittivity of 10.4 to 10.7 by axis.", "Only the nearest neighbours are listed, so longer bonds may be left out.", "The remaining notes are on the crystal's structure and ground state.", "Without spin–orbit coupling, a narrow gap in r²SCAN+rVV10 of a compound of Sb, Te, Hg or Tl can be too wide as well as too narrow.", "With spin–orbit coupling a gap in r²SCAN+rVV10 is usually too narrow, so it needn't be nearer the real one than the gap without."], "caution": "Some of these results are doubtful; see the notes after them.", "structure": {"cell": {"a": 4.267, "c": 20.548}, "sites": [["Cd", "3a", 0, 0, 0], ["Al", "3a", 0, 0, 0.4883], ["Sb", "3a", 0, 0, 0.8657], ["S", "3a", 0, 0, 0.3769]], "relaxed_in": "r²SCAN+rVV10", "starting_structure": "a calculated one, made by putting other elements into a structure from the Materials Project or the Crystallography Open Database and relaxing it with the learned potential PET-OMat"}, "values": {"host_band_gap_eV": 1.05, "stable_charges": [1, 0], "transition_levels": [{"charges": "+1/0", "above_valence_band_eV": 1.02, "below_conduction_band_eV": 0.02, "kind": "shallow donor"}], "formation_energy_with_fermi_level_at_valence_band_top_eV": {"+1": 0.19, "0": 1.22}, "formation_energy_with_fermi_level_in_mid_gap_eV": 0.72, "growth_for_these_energies": {"favours_the_defect": "most", "chemical_potentials_from_elements_at_0_K_eV": {"Si": 0.0, "Al": -0.31}, "in_equilibrium_with": ["the phases into which the crystal would decompose, in its place", "elemental Cd", "elemental Si", "solid AlSb from the Materials Project", "solid CdSb from the Materials Project"]}}, "ground_state": {"method": "r²SCAN+rVV10", "program": "our DFT code", "energy_above_hull_meV_per_atom": 36, "magnetic_order": "none"}, "notes_on_the_results": {"notes": ["Aligned by the mean electrostatic potential, HSE06's valence-band top lies 0.22 eV below r²SCAN+rVV10's, and its conduction-band bottom 0.21 eV above r²SCAN+rVV10's, whose gap is 0.62 eV with the supercell's settings. These values leave out spin–orbit coupling, which narrows the ground state's gap by 0.20 eV. Unless it is said below, a deep level stays put while those edges move, so its depth changes by that edge's shift.", "The level (+1/0) is shallow: no deeper state of its electron was found by a search that began in PBEsol, and a hydrogen-like model with a calculated band mass of 0.18 free-electron masses binds it by roughly 0.022 eV.", "At a charge of +1, it has 1 S at 2.20 Å and 3 Sb at 2.58 Å, where Al had 1 S at 2.29 Å and 3 Sb at 2.62 Å.", "These energies put the crystal 36 meV per atom above its competing phases of other formulas, so it is taken as level with them, which narrows the chemical potentials' range or fixes them.", "At a charge of −1 the extra electrons spread widely from each of the search's usual starting structures that settled in PBEsol, whose conduction band lies too low. So four distorted starting structures were relaxed again at a k-point where that band lies 0.67 eV higher. The lowest structure that kept those electrons localised was relaxed in r²SCAN+rVV10 at the usual k-point, and kept them there too.", "With the Fermi level at the valence-band top, the formation energy is 3.14 eV at a charge of −1. By these runs that charge is never stable, and in a larger cell the defect may not keep it."], "on_the_method": {"known_error": "Twenty donors' levels were 0.15 eV from measured ones on average, but the seven deeper than 0.1 eV were 0.4 off and the worst 1.4; formation energies were 0.5 eV off for Schottky and Frenkel pairs, nearly all in halides, and a like calculation of neutral oxygen vacancies was 0.8 eV off."}}, "run_times": {"this_property": ["Our DFT code, r²SCAN single point, 2 runs (4 atoms): 5 s (108 k-points) and 8 s (392 k-points) on 4 vCPUs.", "Our DFT code, r²SCAN single point with band energies, 4 runs (4 atoms, 242 k-points): from 4 s (bands at 12 k-points) to 12 s (bands at 150 k-points) on 4 vCPUs, summing to 28 s.", "Our DFT code, HSE06 single point with band energies (4 atoms, 196 k-points, bands at 1 k-point): 20 s on 16 vCPUs (AMD EPYC 9R45).", "Our DFT code, r²SCAN single point with band energies (4 atoms, 196 k-points, bands at 4 k-points): 3 s on 4 vCPUs (Intel Xeon 6975P-C).", "Our DFT code, r²SCAN DFPT Γ-point phonons, permittivity and Born charges with their ground state (4 atoms, 392 k-points, further k-points of its own for the field's response): 3.9 min on 4 vCPUs (Intel Xeon Platinum 8259CL).", "pydefect, finite-size charge corrections, 11 runs: 2 to 3 s each on 4 vCPUs (AMD EPYC), summing to 30 s.", "Its runs, timed or not, include those on the perfect crystal, and any on an element, but not those behind its hull of competing phases."]}}